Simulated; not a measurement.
{"formula": "Ca2CdTeO6", "space_group": "P2_1/c", "property": "relaxed structure and formation energy", "method": {"name": "r²SCAN", "program": "dft", "known_error": "On oxides and halides in our tests, it missed measured formation enthalpies by 0.07 eV per atom and volumes by 1% on average. Its competing phases and elements may have used any of our builds. Put on one zero, their energies agreed within 0.13 meV per atom in nine of ten, but about one magnetic run in fifty ended in another state."}, "notes": ["A learned potential took the relaxation's first steps, and DFT finished it. No distortion of lower symmetry was looked for, except any that an order of spins or orbitals brings, so the crystal may be unstable against one.", "The values with spin–orbit coupling rest on a further run, with no atom moved. All the others leave it out.", "The hull is built from a list of measured and predicted phases of these elements, in the same method. Most of those were relaxed by a learned potential and then loosely by DFT, which in a few left the potential's cell as it was.", "A label such as O1 counts that element's sites, in the structure's order.", "The formation energy is relative to fcc Ca, hcp Cd, trigonal Te and O₂ molecules.", "Our list of phases has no other structure of this formula, so none was compared.", "The gap in r²SCAN is typically 20 to 30% too narrow, by our tests."], "structure": {"cell": {"a": 5.541, "b": 5.798, "c": 9.644, "beta": 124.38}, "sites": [["Ca", "4e", 0.2279, 0.058, 0.7452], ["Cd", "2a", 0, 0, 0], ["Te", "2d", 0.5, 0, 0.5], ["O", "4e", 0.1656, 0.1772, 0.4503], ["O", "4e", 0.2608, 0.7247, 0.4296], ["O", "4e", 0.3885, 0.0547, 0.2733]], "relaxed_in": "r²SCAN", "before_relaxation": {"source": "a calculated one from the Open Quantum Materials Database", "space_group": "P2_1/c", "cell": {"a": 5.542, "b": 5.79, "c": 9.657, "beta": 124.47}, "sites": [["Ca", "4e", 0.2285, 0.0598, 0.7468], ["Cd", "2a", 0, 0, 0], ["Te", "2d", 0.5, 0, 0.5], ["O", "4e", 0.1601, 0.1771, 0.4462], ["O", "4e", 0.2609, 0.7215, 0.4281], ["O", "4e", 0.3936, 0.0558, 0.2728]]}}, "values": {"formation_energy_eV_per_atom": -2.186, "energy_above_hull_meV_per_atom": 0, "cohesive_energy_eV_per_atom": 4.64, "band_gap_eV": 2.79, "gap_is_direct": true, "least_direct_gap_eV": 2.79, "density_g_per_cm3": 5.4, "volume_Å3_per_atom": 12.79, "magnetic_order": "none", "formation_energy_with_spin_orbit_eV_per_atom": -2.178, "band_gap_with_spin_orbit_eV": 2.79, "least_direct_gap_with_spin_orbit_eV": 2.79, "dimensions_of_bonding": 3, "is_polar": false, "nearest_neighbours_Å": {"Te–O": 1.93, "Cd–O": 2.25, "Ca–O": 2.32}, "neighbours": {"Ca": "8 O at 2.32 to 2.96 Å [1 more O at 3.38 Å]", "Cd": "6 O (2 at 2.25, 2 at 2.30 and 2 at 2.31 Å) [CdO₆ octahedron, angles 84 to 96°]", "Te": "6 O (4 at 1.93 and 2 at 1.94 Å) [TeO₆ octahedron]", "O1": "1 Te at 1.93 Å, 1 Cd at 2.25 Å and 3 Ca (1 at 2.35, 1 at 2.68 and 1 at 2.75 Å)", "O2": "1 Te at 1.94 Å, 1 Cd at 2.31 Å and 3 Ca (1 at 2.35, 1 at 2.57 and 1 at 2.96 Å)", "O3": "1 Te at 1.93 Å, 1 Cd at 2.30 Å and 2 Ca at 2.32 and 2.37 Å"}, "shortest_distances_of_other_pairs_Å": {"Ca–Cd": 3.22, "Ca–Te": 3.27, "Ca–Ca": 3.88}, "lowest_mixture_of_other_formulas": [{"formula": "Ca3TeO6", "space_group": "R-3", "share_of_atoms": 0.667, "formation_energy_eV_per_atom": -2.62, "structure_is_by_analogy": true}, {"formula": "Cd3TeO6", "space_group": "R-3", "share_of_atoms": 0.333, "formation_energy_eV_per_atom": -1.315, "structure_is_from": "OQMD"}], "energy_above_that_mixture_meV_per_atom": -1}, "measured": ["Measured: band gap 3.9 eV (powder, diffuse reflectance)."], "notes_on_the_results": {"notes": ["Through its 8 O, Ca shares faces with 1 Cd and 1 Te, edges with 4 Ca, 2 Cd and 2 Te, and corners with 6 Ca, 1 Cd and 1 Te. Through its 6 O, Cd shares faces with 2 Ca, edges with 4 Ca, and corners with 2 Ca and 6 Te. Through its 6 O, Te shares faces with 2 Ca, edges with 4 Ca, and corners with 2 Ca and 6 Cd.", "The relaxed crystal is itself among the listed phases, one from OQMD.", "No moments survive from a start with parallel spins.", "The band gap is direct, at Γ."]}, "run_times": {"relaxation_and_ground_state": ["r²SCAN single point, 2 runs (20 atoms): 12 s (24 k-points) and 25 s (36 k-points, spin-polarised) on 4 vCPUs (AMD EPYC).", "r²SCAN single point (20 atoms, 150 k-points): 11 s on 16 vCPUs (AMD EPYC).", "r²SCAN relaxation (20 atoms, 36 k-points, 5 steps): 10 s on 16 vCPUs (AMD EPYC).", "r²SCAN single point with band energies (20 atoms, 36 k-points, bands at 96 k-points): 10 s on 16 vCPUs (AMD EPYC).", "r²SCAN single point with band energies (20 atoms, 36 k-points, bands at 25 k-points): 17 s on 4 vCPUs (AMD EPYC).", "r²SCAN+SOC single point with band energies (20 atoms, 24 k-points, bands at 12 k-points): 15 s on 16 vCPUs (AMD EPYC).", "Together these used 16 vCPU-minutes."]}}